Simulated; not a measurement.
{"material": "Cmcm ZrSi₂(001) on P6₃/mmc C(0001)", "family": "joints between two conductors", "design": {"substrate": "C P6_3/mmc", "film": "ZrSi2", "fit": 1}, "method": "One abrupt interface between two stoichiometric slabs in vacuum, at 0 K, with the film strained to the substrate. Indices are on the axes of each space group's standard setting. Each crystal was relaxed beforehand in r²SCAN+rVV10 in VASP. The learned potential PET-MAD ranked its faces and endings, and with D3 chose the arrangement, and but for magnetic metals and some other magnets set the film's thinning and inner displacements and each slab's far face, which DFT holds as they are. r²SCAN+rVV10 in our DFT code (PAW, 480 eV, dipole correction) relaxed up to 6 Å on each side of the interface, and the same atoms of each slab alone, for up to three pairs of endings. The values are those of the pair with the highest work of separation less the cost of its two cuts, which is the potential's less what the bare slabs gain in DFT.", "check_against_measurements": {"summary": "The works were compared with published values for 30 pairs. The 6 pairs of solid elements, whose values rest on estimated surface energies, were 0.27 J/m² off (root mean square), but the 24 of a metal on a carbide, nitride or boride, mostly measured as liquid drops and then raised by 28% (the median by which the solid metals' calculated surface energies exceed their liquids' measured surface tensions), were 1.3 J/m² too high on average, and their differences hardly beat predicting none (1.15 against 1.26 J/m²). The work functions of 41 faces, nearly all of elements, were 0.31 eV off, and 0.11 eV too low on average. Works between other compounds, and the distance, are unchecked. About a fifth of the library was added after this comparison: most of its magnets, ordered alloys and semimetals, every crystal of over 24 atoms, and those with Pr, Nd or a noble gas.", "properties": {"work of separation": {"bar": "missed, with an error in a change of 1.18 J/m², against a bar of 0.45 and 1.44 for predicting no change", "least_change_taken_as_resolved": "1.45 J/m²"}, "contact potential": {"bar": "missed, with an error in a change of 0.41 eV, against a bar of 0.30 and 0.82 for predicting no change", "least_change_taken_as_resolved": "0.45 eV"}}}, "warnings": ["Nothing tests how far the two crystals would react in time, or whether this interface could be grown. Other faces, endings or oxygen contents can give very different values."], "caution": "Some of these results are doubtful; see the notes after them.", "substrate": {"formula": "C", "space_group": "P6_3/mmc", "lattice_lengths_A": [2.456, 2.456, 6.64], "face": "(0001)", "cells_in_the_ending": 1, "outer_planes_before_relaxing": "C₂, C₂ at 3.3 Å", "bare_work_function_eV": 4.29}, "film": {"formula": "ZrSi2", "space_group": "Cmcm", "lattice_lengths_A": [3.682, 14.811, 3.664], "face": "(001)", "cells_in_the_ending": 1, "outer_planes_before_relaxing": "ZrSi₂, ZrSi₂ at 1.8 Å", "on_the_relaxed_bare_face": "each element's outermost atom lies at a depth of 0.0 Å for Si and 0.2 Å for Zr", "note": "The lattice lengths are the unstrained crystal's, and the bare levels the strained film's.", "bare_work_function_eV": 4.43}, "fit": "4 cells of ZrSi₂(001) on 21 of C(0001), with [100] along [1-210], in 109.7 Å² and 252 atoms; the film is strained by +0.5% and +0.1% in the plane and −0.1% along its normal", "values": {"work_of_separation_J_per_m2": 0.37, "shortest_distance_across_A": 3.45, "contact_potential_eV": 0.14}, "standard_errors": {"contact_potential_eV": 0.2}, "definitions": {"work_of_separation_J_per_m2": "The energy to part the interface into two relaxed slabs, with the film still strained.", "shortest_distance_across_A": "The shortest distance between an atom of the substrate and one of the film.", "contact_potential_eV": "The film's work function less the substrate's, on the bare faces that join.", "standard_errors": "Rough allowances for tied endings, a field in a slab, charge in r²SCAN's bands or a semimetal's gap on the k-mesh. They aren't statistical, and leave out the method's own error."}, "search": ["the learned potential PET-MAD, with D3's dispersion, relaxed 32 placings, and has a work of separation of 0.20 J/m² for this one", "C ends, before relaxing and in one cell of its face, in C₂, C₂ at 3.3 Å", "ZrSi₂ ends, before relaxing and in one cell of its face, in ZrSi₂, ZrSi₂ at 1.8 Å"], "other_endings": [], "bonding": "shortest distance across 3.45 Å (Si–C, the film's atom first); contacts within 1.17 times their covalent radii and 0.7 Å of both atoms' shortest: none", "structure": {"cell_A": [[-3.684, -6.381, 0.0], [11.052, -10.635, 0.0], [0.0, 0.0, 38.4]], "symbols": "C C C C C C C C C C C C C C C C C C C C C C C C C C C C C C C C C C C C C C C C C C C C C C C C C C C C C C C C C C C C C C C C C C C C C C C C C C C C C C C C C C C C C C C C C C C C C C C C C C C C C C C C C C C C C C C C C C C C C C C C C C C C C C C C C C C C C C C C C C C C C C C C C C C C C C C C C C C C C C C C C C C C C C C C Zr Si Si Zr Si Si Zr Si Si Zr Si Si Zr Si Si Zr Si Si Zr Si Si Zr Si Si Zr Si Si Zr Si Si Zr Si Si Zr Si Si Zr Si Si Zr Si Si Zr Si Si Zr Si Si Zr Si Si Zr Si Si Zr Si Si Zr Si Si Zr Si Si Zr Si Si Zr Si Si Zr Si Si Zr Si Si Zr Si Si Zr Si Si Zr Si Si", "substrate_atoms": 168, "positions_from_the_learned_potential_A": [[1.21, -10.64, 6.83], [1.21, -9.22, 6.83], [1.22, -10.64, 10.34], [2.45, -9.93, 10.34], [1.29, -10.63, 13.82], [1.29, -9.21, 13.81], [1.31, -10.64, 17.19], [2.53, -9.93, 17.23], [-0.02, -8.51, 6.83], [-0.02, -7.09, 6.83], [-0.01, -8.51, 10.34], [1.22, -7.8, 10.34], [0.06, -8.51, 13.8], [0.06, -7.09, 13.8], [0.08, -8.51, 17.16], [1.3, -7.8, 17.18], [-1.25, -6.39, 6.83], [-1.25, -4.97, 6.83], [-1.23, -6.38, 10.34], [-0.01, -5.67, 10.34], [-1.17, -6.38, 13.8], [-1.17, -4.96, 13.79], [-1.15, -6.39, 17.13], [0.07, -5.68, 17.13], [8.58, -14.89, 6.83], [8.58, -13.48, 6.83], [8.59, -14.89, 10.34], [-1.23, -3.55, 10.34], [-2.4, -4.25, 13.79], [8.65, -13.47, 13.79], [-2.38, -4.25, 17.09], [-1.15, -3.55, 17.07], [6.12, -14.89, 6.83], [6.12, -13.48, 6.83], [6.13, -14.89, 10.34], [7.36, -14.18, 10.34], [6.2, -14.89, 13.79], [6.19, -13.47, 13.82], [6.22, -14.89, 17.17], [7.44, -14.19, 17.13], [4.89, -12.77, 6.83], [4.89, -11.35, 6.83], [4.91, -12.76, 10.34], [6.13, -12.06, 10.34], [4.97, -12.76, 13.83], [4.97, -11.34, 13.84], [4.99, -12.77, 17.26], [6.22, -12.06, 17.22], [3.66, -10.64, 6.83], [3.66, -9.22, 6.83], [3.68, -10.64, 10.34], [4.91, -9.93, 10.34], [3.74, -10.63, 13.84], [3.75, -9.21, 13.84], [3.76, -10.64, 17.3], [4.99, -9.94, 17.29], [2.44, -8.51, 6.83], [2.44, -7.09, 6.83], [2.45, -8.51, 10.34], [3.68, -7.8, 10.34], [2.52, -8.5, 13.82], [2.51, -7.08, 13.81], [2.53, -8.51, 17.2], [3.76, -7.81, 17.23], [1.21, -6.39, 6.83], [1.21, -4.97, 6.83], [1.22, -6.38, 10.34], [2.45, -5.67, 10.34], [1.29, -6.38, 13.8], [1.29, -4.96, 13.8], [1.3, -6.38, 17.16], [2.54, -5.68, 17.17], [-0.02, -4.26, 6.83], [-0.02, -2.84, 6.83], [-0.01, -4.26, 10.34], [1.22, -3.55, 10.34], [0.06, -4.25, 13.8], [0.06, -2.83, 13.79], [0.08, -4.27, 17.11], [1.31, -3.55, 17.13], [9.8, -12.77, 6.83], [9.8, -11.35, 6.83], [9.82, -12.76, 10.34], [-0.01, -1.42, 10.34], [-1.17, -2.13, 13.79], [9.89, -11.34, 13.79], [-1.16, -2.13, 17.08], [0.07, -1.42, 17.09], [7.35, -12.77, 6.83], [7.35, -11.35, 6.83], [7.36, -12.76, 10.34], [8.59, -12.06, 10.34], [7.42, -12.76, 13.8], [7.43, -11.34, 13.81], [7.45, -12.77, 17.17], [8.67, -12.06, 17.15], [6.12, -10.64, 6.83], [6.12, -9.22, 6.83], [6.13, -10.64, 10.34], [7.36, -9.93, 10.34], [6.2, -10.64, 13.83], [6.2, -9.22, 13.83], [6.22, -10.64, 17.24], [7.45, -9.93, 17.22], [4.89, -8.51, 6.83], [4.89, -7.09, 6.83], [4.91, -8.51, 10.34], [6.13, -7.8, 10.34], [4.97, -8.5, 13.84], [4.97, -7.09, 13.84], [4.99, -8.52, 17.29], [6.22, -7.81, 17.3], [3.66, -6.39, 6.83], [3.66, -4.97, 6.83], [3.68, -6.38, 10.34], [4.91, -5.67, 10.34], [3.74, -6.38, 13.82], [3.74, -4.96, 13.81], [3.76, -6.39, 17.18], [4.99, -5.68, 17.19], [2.44, -4.26, 6.83], [2.44, -2.84, 6.83], [2.45, -4.26, 10.34], [3.68, -3.55, 10.34], [2.52, -4.25, 13.81], [2.51, -2.84, 13.79], [2.54, -4.26, 17.16], [0.08, -9.93, 17.17], [1.21, -2.13, 6.83], [-2.48, -7.09, 6.83], [1.22, -2.13, 10.34], [-1.23, -7.8, 10.34], [1.28, -2.12, 13.79], [-2.4, -7.08, 13.79], [1.3, -2.13, 17.12], [-1.15, -7.81, 17.13], [11.03, -10.64, 6.83], [7.35, -15.6, 6.83], [11.05, -10.64, 10.34], [-2.46, -5.67, 10.34], [-3.63, -6.37, 13.79], [7.43, -15.6, 13.78], [-3.61, -6.39, 17.09], [-2.39, -5.67, 17.1], [8.58, -10.64, 6.83], [8.58, -9.22, 6.83], [8.59, -10.64, 10.34], [9.82, -9.93, 10.34], [8.66, -10.64, 13.8], [8.65, -9.22, 13.81], [8.67, -10.64, 17.17], [9.9, -9.93, 17.14], [7.35, -8.51, 6.83], [7.35, -7.09, 6.83], [7.36, -8.51, 10.34], [4.91, -14.18, 10.34], [7.43, -8.51, 13.83], [3.74, -13.47, 13.84], [7.45, -8.52, 17.26], [4.99, -14.19, 17.23], [6.12, -6.39, 6.83], [2.44, -11.35, 6.83], [6.13, -6.38, 10.34], [3.68, -12.06, 10.34], [6.2, -6.38, 13.83], [2.51, -11.34, 13.84], [6.21, -6.39, 17.27], [3.76, -12.07, 17.3], [0.1, -2.82, 31.32], [4.75, -5.51, 31.57], [-0.87, -8.65, 31.25], [1.09, -9.78, 29.66], [0.3, -0.81, 29.57], [1.97, -3.91, 29.61], [0.12, -2.84, 27.74], [4.49, -5.36, 27.76], [-0.78, -8.7, 27.72], [1.07, -9.77, 25.93], [0.34, -0.83, 25.93], [1.97, -3.91, 25.93], [0.12, -2.84, 24.13], [4.51, -5.38, 24.08], [-0.78, -8.7, 24.12], [1.12, -9.8, 22.18], [0.33, -0.83, 22.3], [1.97, -3.91, 22.24], [0.11, -2.83, 20.52], [4.78, -5.53, 20.32], [-0.84, -8.67, 20.59], [5.62, -8.14, 31.32], [10.28, -10.83, 31.57], [4.66, -13.97, 31.25], [6.62, -15.1, 29.66], [5.82, -6.13, 29.57], [7.5, -9.22, 29.61], [5.64, -8.15, 27.74], [10.01, -10.68, 27.76], [4.74, -14.02, 27.72], [6.59, -15.09, 25.93], [5.86, -6.15, 25.93], [7.5, -9.23, 25.93], [5.65, -8.15, 24.13], [10.02, -10.69, 24.08], [4.74, -14.01, 24.12], [6.63, -15.11, 22.17], [5.88, -6.16, 22.29], [7.48, -9.22, 22.23], [5.64, -8.15, 20.46], [10.31, -10.85, 20.31], [4.68, -13.98, 20.6], [-1.75, -6.02, 31.32], [2.91, -8.7, 31.57], [0.98, -5.46, 31.25], [2.93, -6.59, 29.66], [-1.55, -4.0, 29.57], [0.13, -7.1, 29.61], [-1.72, -6.03, 27.74], [2.65, -8.55, 27.76], [1.06, -5.51, 27.72], [2.91, -6.58, 25.93], [-1.5, -4.02, 25.93], [0.13, -7.1, 25.93], [-1.72, -6.03, 24.13], [2.67, -8.57, 24.08], [1.06, -5.51, 24.12], [2.96, -6.61, 22.18], [-1.51, -4.03, 22.3], [0.13, -7.1, 22.23], [-1.73, -6.03, 20.51], [2.94, -8.73, 20.33], [1.0, -5.47, 20.59], [3.78, -11.33, 31.32], [8.43, -14.02, 31.57], [6.5, -10.78, 31.25], [8.46, -11.91, 29.66], [3.98, -9.32, 29.57], [5.66, -12.42, 29.61], [3.8, -11.34, 27.74], [8.17, -13.87, 27.76], [6.58, -10.82, 27.72], [8.44, -11.9, 25.93], [4.02, -9.34, 25.93], [5.65, -12.42, 25.93], [3.8, -11.35, 24.13], [8.18, -13.88, 24.08], [6.58, -10.82, 24.12], [8.47, -11.92, 22.18], [4.05, -9.36, 22.29], [5.64, -12.4, 22.23], [3.79, -11.34, 20.47], [8.47, -14.04, 20.31], [6.52, -10.79, 20.59]], "relaxed_positions_A": [[1.21, -10.64, 6.83], [1.21, -9.22, 6.83], [1.22, -10.64, 10.34], [2.45, -9.93, 10.34], [1.23, -10.61, 13.69], [1.23, -9.2, 13.69], [1.28, -10.64, 17.05], [2.51, -9.93, 17.07], [-0.02, -8.51, 6.83], [-0.02, -7.09, 6.83], [-0.01, -8.51, 10.34], [1.22, -7.8, 10.34], [0.0, -8.48, 13.69], [0.0, -7.07, 13.69], [0.06, -8.5, 17.05], [1.29, -7.8, 17.05], [-1.25, -6.39, 6.83], [-1.25, -4.97, 6.83], [-1.23, -6.38, 10.34], [-0.01, -5.67, 10.34], [-1.22, -6.36, 13.68], [-1.23, -4.94, 13.68], [-1.17, -6.38, 17.04], [0.06, -5.67, 17.03], [8.58, -14.89, 6.83], [8.58, -13.48, 6.83], [8.59, -14.89, 10.34], [-1.23, -3.55, 10.34], [-2.46, -4.23, 13.69], [8.6, -13.45, 13.68], [-2.4, -4.25, 17.01], [-1.17, -3.55, 17.01], [6.12, -14.89, 6.83], [6.12, -13.48, 6.83], [6.13, -14.89, 10.34], [7.36, -14.18, 10.34], [6.14, -14.87, 13.69], [6.14, -13.45, 13.69], [6.2, -14.89, 17.04], [7.43, -14.18, 17.03], [4.89, -12.77, 6.83], [4.89, -11.35, 6.83], [4.91, -12.76, 10.34], [6.13, -12.06, 10.34], [4.91, -12.74, 13.69], [4.92, -11.32, 13.69], [4.97, -12.76, 17.07], [6.2, -12.05, 17.05], [3.66, -10.64, 6.83], [3.66, -9.22, 6.83], [3.68, -10.64, 10.34], [4.91, -9.93, 10.34], [3.69, -10.62, 13.7], [3.68, -9.2, 13.7], [3.74, -10.63, 17.09], [4.97, -9.93, 17.08], [2.44, -8.51, 6.83], [2.44, -7.09, 6.83], [2.45, -8.51, 10.34], [3.68, -7.8, 10.34], [2.46, -8.49, 13.69], [2.46, -7.07, 13.69], [2.51, -8.51, 17.06], [3.74, -7.8, 17.07], [1.21, -6.39, 6.83], [1.21, -4.97, 6.83], [1.22, -6.38, 10.34], [2.45, -5.67, 10.34], [1.23, -6.36, 13.69], [1.23, -4.94, 13.68], [1.29, -6.38, 17.05], [2.51, -5.67, 17.05], [-0.02, -4.26, 6.83], [-0.02, -2.84, 6.83], [-0.01, -4.26, 10.34], [1.22, -3.55, 10.34], [0.0, -4.23, 13.68], [0.0, -2.81, 13.69], [0.06, -4.25, 17.02], [1.29, -3.55, 17.03], [9.8, -12.77, 6.83], [9.8, -11.35, 6.83], [9.82, -12.76, 10.34], [-0.01, -1.42, 10.34], [-1.23, -2.11, 13.68], [9.83, -11.32, 13.68], [-1.17, -2.13, 17.01], [0.06, -1.42, 17.01], [7.35, -12.77, 6.83], [7.35, -11.35, 6.83], [7.36, -12.76, 10.34], [8.59, -12.06, 10.34], [7.37, -12.74, 13.69], [7.37, -11.32, 13.69], [7.43, -12.76, 17.04], [8.65, -12.05, 17.03], [6.12, -10.64, 6.83], [6.12, -9.22, 6.83], [6.13, -10.64, 10.34], [7.36, -9.93, 10.34], [6.14, -10.61, 13.69], [6.14, -9.19, 13.69], [6.2, -10.63, 17.06], [7.43, -9.93, 17.05], [4.89, -8.51, 6.83], [4.89, -7.09, 6.83], [4.91, -8.51, 10.34], [6.13, -7.8, 10.34], [4.91, -8.49, 13.7], [4.91, -7.07, 13.69], [4.97, -8.51, 17.08], [6.2, -7.8, 17.09], [3.66, -6.39, 6.83], [3.66, -4.97, 6.83], [3.68, -6.38, 10.34], [4.91, -5.67, 10.34], [3.69, -6.36, 13.69], [3.69, -4.94, 13.69], [3.74, -6.38, 17.05], [4.97, -5.67, 17.05], [2.44, -4.26, 6.83], [2.44, -2.84, 6.83], [2.45, -4.26, 10.34], [3.68, -3.55, 10.34], [2.46, -4.23, 13.69], [2.46, -2.81, 13.69], [2.52, -4.26, 17.04], [0.06, -9.92, 17.05], [1.21, -2.13, 6.83], [-2.48, -7.09, 6.83], [1.22, -2.13, 10.34], [-1.23, -7.8, 10.34], [1.23, -2.11, 13.69], [-2.45, -7.07, 13.68], [1.28, -2.13, 17.02], [-1.17, -7.8, 17.03], [11.03, -10.64, 6.83], [7.35, -15.6, 6.83], [11.05, -10.64, 10.34], [-2.46, -5.67, 10.34], [-3.68, -6.36, 13.68], [7.37, -15.58, 13.69], [-3.63, -6.38, 17.01], [-2.4, -5.67, 17.02], [8.58, -10.64, 6.83], [8.58, -9.22, 6.83], [8.59, -10.64, 10.34], [9.82, -9.93, 10.34], [8.6, -10.61, 13.69], [8.6, -9.19, 13.69], [8.66, -10.63, 17.04], [9.88, -9.92, 17.03], [7.35, -8.51, 6.83], [7.35, -7.09, 6.83], [7.36, -8.51, 10.34], [4.91, -14.18, 10.34], [7.37, -8.49, 13.69], [3.69, -13.45, 13.7], [7.43, -8.51, 17.07], [4.97, -14.18, 17.06], [6.12, -6.39, 6.83], [2.44, -11.35, 6.83], [6.13, -6.38, 10.34], [3.68, -12.06, 10.34], [6.14, -6.36, 13.69], [2.46, -11.32, 13.69], [6.2, -6.38, 17.07], [3.74, -12.05, 17.08], [0.1, -2.82, 31.48], [4.75, -5.51, 31.74], [-0.87, -8.65, 31.42], [1.09, -9.78, 29.82], [0.3, -0.81, 29.73], [1.97, -3.91, 29.78], [0.12, -2.84, 27.9], [4.49, -5.36, 27.93], [-0.78, -8.7, 27.89], [1.07, -9.77, 26.1], [0.34, -0.83, 26.09], [1.97, -3.91, 26.09], [0.11, -2.83, 24.28], [4.54, -5.39, 24.24], [-0.78, -8.7, 24.25], [1.11, -9.79, 22.36], [0.35, -0.85, 22.44], [1.97, -3.91, 22.36], [0.07, -2.81, 20.66], [4.75, -5.51, 20.49], [-0.85, -8.66, 20.71], [5.62, -8.14, 31.48], [10.28, -10.83, 31.74], [4.66, -13.97, 31.42], [6.62, -15.1, 29.82], [5.82, -6.13, 29.73], [7.5, -9.22, 29.78], [5.65, -8.15, 27.9], [10.01, -10.68, 27.93], [4.74, -14.02, 27.89], [6.59, -15.09, 26.1], [5.86, -6.15, 26.09], [7.5, -9.23, 26.09], [5.63, -8.15, 24.28], [10.06, -10.71, 24.24], [4.74, -14.01, 24.25], [6.64, -15.11, 22.36], [5.88, -6.17, 22.44], [7.49, -9.23, 22.36], [5.59, -8.13, 20.66], [10.27, -10.83, 20.49], [4.67, -13.98, 20.71], [-1.74, -6.02, 31.48], [2.91, -8.7, 31.74], [0.98, -5.46, 31.42], [2.93, -6.59, 29.82], [-1.54, -4.0, 29.73], [0.13, -7.1, 29.78], [-1.72, -6.03, 27.9], [2.65, -8.55, 27.93], [1.06, -5.51, 27.89], [2.91, -6.58, 26.1], [-1.5, -4.02, 26.09], [0.13, -7.1, 26.09], [-1.74, -6.02, 24.28], [2.69, -8.58, 24.24], [1.06, -5.51, 24.25], [2.95, -6.6, 22.36], [-1.49, -4.04, 22.44], [0.13, -7.1, 22.36], [-1.77, -6.0, 20.66], [2.9, -8.7, 20.49], [0.99, -5.47, 20.71], [3.78, -11.33, 31.48], [8.44, -14.02, 31.74], [6.5, -10.78, 31.42], [8.46, -11.91, 29.82], [3.98, -9.32, 29.73], [5.66, -12.42, 29.78], [3.8, -11.34, 27.9], [8.17, -13.87, 27.93], [6.58, -10.82, 27.89], [8.44, -11.9, 26.1], [4.02, -9.34, 26.09], [5.66, -12.42, 26.09], [3.79, -11.34, 24.28], [8.22, -13.9, 24.24], [6.59, -10.82, 24.25], [8.48, -11.92, 22.36], [4.03, -9.35, 22.44], [5.65, -12.42, 22.36], [3.75, -11.32, 20.66], [8.43, -14.02, 20.49], [6.51, -10.79, 20.71]], "largest_force_eV_per_A": 0.193}, "notes_on_the_results": {"warnings": ["C has few states at its Fermi level, which its faces, strain or doping can therefore move, and it's calculated without spin–orbit coupling. On this k-mesh its slab shows a gap of 0.40 eV, within which that level is unsure, and the standard errors allow half of it."]}, "run_times": ["structure search with the learned potential PET-MAD and D3 (252 atoms): 1,074 s on 16 vCPUs (Intel Xeon).", "r²SCAN+rVV10 relaxation of a slab in our DFT code, 3 runs (84 to 252 atoms): 63 to 1,004 s each on 16 vCPUs (AMD EPYC, Intel Xeon).", "r²SCAN+rVV10 single point of a slab in our DFT code (252 atoms): 505 s on 60 vCPUs (Intel Xeon).", "r²SCAN+rVV10 single point of a slab in our DFT code, 2 runs (84 to 168 atoms): 146 to 202 s each on 16 vCPUs (AMD EPYC)."]}